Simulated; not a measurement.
{"step": "CHCHC(O)CHC* → CCHC(O)CHC* + H*", "face": "Ru(0001)", "about": "Part of a network of reactions for the thermal atomic layer deposition of Ru on itself. The slab was cut from the crystal at rev-vdW-DF2's lattice (a = 2.711, c = 4.276 Å), and is 6.4 Å thick, with its lowest 50% of atoms held. In rev-vdW-DF2's tests of this slab with Cl, CO and an adatom, a finer k-mesh than the energies' moved an energy of adsorption by up to 0.01 eV (0.5%), a wider cell (where the site was the same) by 0.01 eV (0.6%), and more held layers by 0.07 eV (3.3%), where the percentages are of those energies' mean size.", "method": "Plane-wave PAW DFT in our DFT code. rev-vdW-DF2 made the structures and vibrations, from starts that learned potentials proposed, and r²SCAN+rVV10, optB88-vdW and RPBE are single points on those structures. optB88-vdW is close kin to rev-vdW-DF2, so their agreement shows little, and RPBE has no dispersion, so it binds large fragments too weakly. A star marks what is adsorbed. Each fragment is alone in its cell on a clean face, where a film that grows is crowded and rough. Energies are electronic, with no zero-point energy unless they say so. The slab is Ru64, with its lowest 32 atoms held, in a cell of 1.02 nm² by 22.5 Å, with a dipole correction. Its k-mesh is 2×2 shifted for structures and 3×3 shifted for energies, which are extrapolated from a Gaussian smearing of 0.2 eV. Each energy had a search for lower electronic states. rev-vdW-DF2's also tested for a magnet, and the other methods have spin only where it found one. Wavenumbers are with the slab held still, so by the reduced mass the stretch of a bond to one of its atoms is too low, by up to about half where that atom is much the lighter. Reactants and products are each at their lowest found, and apart, from runs that aren't among those timed here. Atoms count as bonded within 1.22 times the sum of their covalent radii plus 0.1 Å, and hollows of different stacking aren't told apart.", "search": "The learned potential PET-MAD began 18 scans and 40 guesses with the bonds half made, and refined the lowest, which it also tried at 24 other places. Another learned potential climbed from 32 copies of the lowest tops. DFT tried 2 of the lowest paths, and a lower one may exist. Moves between sites and conformers are taken to be faster than the step. One calculator jumped between all these structures, which is the likely cause of any warning on its trajectory's energy.", "known_errors": ["Against 15 barriers of small molecules on Ru, Rh, Ir and NiAl, derived from measurements (three are those of functionals that match molecular beams, one of them RPBE), the mean absolute error was 0.41 eV (46% of the mean size) in rev-vdW-DF2, 0.50 (55%) in r²SCAN+rVV10, 0.35 (39%) in optB88-vdW and 0.16 (18%) in RPBE. On average rev-vdW-DF2 put the 7 from the gas 0.56 eV (77%) too low, the 5 splittings on the surface 0.29 eV (31%) too low and the 3 recombinations 0.28 eV (22%) too high. In rev-vdW-DF2, 29 differences between them of over 0.2 eV (0.87 on average) were 58% off, and 86% had the right sign. So rev-vdW-DF2 missed our pass mark (0.2 eV and 25%, with differences under 50% off and 85% right in sign). RPBE met it. Trends between faces are barely tested. No measured case had a halogen, a precursor or a large ligand, or was on Mo or a silicide.", "A random 162 steps were searched again on PET-MAD alone, about three times as hard and from another seed. In rev-vdW-DF2 its top was over 0.1 eV lower (about 14% of a typical barrier) in 24, and that much higher in 11. Only 10 of the lower ones were converged saddles that lead to the products, and those were at most 0.5 eV lower.", "As a test of the program alone, VASP made r²SCAN+rVV10 single points on the same structures for 1099 steps of smaller fragments without spin. Its barriers differed from our DFT code's by a mean 0.004 eV (0.6% of their mean size), and by at most 0.03."], "outcome": "The top is a saddle that was converged on DFT's forces, with a negative curvature along its mode. DFT relaxations from its two sides gave the structures before and after it. Those could stop at 0.05 eV/Å, so either may be a shelf and no true minimum.", "top_above_the_reactants_eV": {"rev-vdW-DF2": 0.27, "r²SCAN+rVV10": 0.27, "optB88-vdW": 0.3, "RPBE": 0.28, "range": "0.03 eV, 11% of their mean size (0.03 eV without RPBE)"}, "reaction_energy_eV": {"rev-vdW-DF2": -0.28, "r²SCAN+rVV10": -0.31, "optB88-vdW": -0.25, "RPBE": -0.27, "range": "0.06 eV, 22% of their mean size (0.06 eV without RPBE)", "signs": "agree"}, "rates": {"about": "By transition-state theory, at kT/h over the highest in free energy of the top and the two sides, with no tunnelling, diffusion or count of equivalent paths. Where two fragments meet, a constant is per site, and is to be multiplied by both coverages. The adsorbate's atoms vibrate harmonically on a rigid slab, with imaginary modes and those under 50 cm⁻¹ raised to that, which understates the entropy of what is loosely bound.", "°C": [200, 300, 400], "forward": {"rev-vdW-DF2_zero_point_change_to_the_top_eV": -0.11, "rev-vdW-DF2_prefactor_over_the_top_at_300_°C_per_s": "1.0e+13", "log10_rate_constant_per_s": {"rev-vdW-DF2": [11.2, 11.6, 11.9], "r²SCAN+rVV10": [11.2, 11.6, 11.9], "optB88-vdW": [10.9, 11.3, 11.6], "RPBE": [11.1, 11.5, 11.8], "range": [0.3, 0.3, 0.3], "range_without_RPBE": [0.3, 0.3, 0.3]}}, "backward": {"rev-vdW-DF2_zero_point_change_to_the_top_eV": -0.02, "rev-vdW-DF2_prefactor_over_the_top_at_300_°C_per_s": "1.2e+13", "log10_rate_constant_per_s": {"rev-vdW-DF2": [7.3, 8.4, 9.1], "r²SCAN+rVV10": [7.0, 8.1, 8.9], "optB88-vdW": [7.3, 8.4, 9.1], "RPBE": [7.4, 8.4, 9.2], "range": [0.4, 0.3, 0.3], "range_without_RPBE": [0.3, 0.3, 0.2]}}}, "in_rev-vdW-DF2": {"apart": {"CHCHC(O)CHC*": "C to 3 Ru (×2); C to 1 Ru (×3); O to 1 Ru; H to 1 Ru", "CCHC(O)CHC*": "C to 3 Ru (×2); C to 1 Ru (×2); O to 1 Ru", "H*": "H to 3 Ru"}, "along_the_path": {"before": {"eV_against_the_top_on_the_structures_mesh": -0.29, "parting_C8–H9_Å": 1.16, "bonded": "C to 3 Ru (×2); C to 1 Ru (×3); O to 1 Ru; H to 1 Ru"}, "top": {"eV_against_the_top_on_the_structures_mesh": 0.0, "parting_C8–H9_Å": 1.6, "bonded": "C to 3 Ru (×2); C to 1 Ru (×2); O to 1 Ru; H to 1 Ru"}, "after": {"eV_against_the_top_on_the_structures_mesh": -0.55, "parting_C8–H9_Å": 3.14, "bonded": "C to 3 Ru (×2); C to 1 Ru (×2); O to 1 Ru; H to 3 Ru"}}, "at_the_top": {"bonds_to_the_slab_Å": {"C1–Ru(s)": [2.02, 2.02, 2.09], "C2–Ru(s)": [2.15], "O5–Ru(s)": [2.19], "C6–Ru(s)": [2.16], "C8–Ru(s)": [2.01, 2.04, 2.11], "H9–Ru(s)": [1.68]}, "own_bonds_Å": {"C1–C2": 1.43, "C2–H3": 1.09, "C2–C4": 1.48, "C4–O5": 1.31, "C4–C6": 1.48, "C6–H7": 1.09, "C6–C8": 1.43}, "bader_charge_e": -1.33, "bader_charges_e": {"C1": -0.46, "C2": -0.11, "H3": 0.08, "C4": 0.69, "O5": -1.06, "C6": -0.1, "H7": 0.08, "C8": -0.4, "H9": -0.04}, "work_function_eV": {"clean": 5.3, "with_it": 5.06}, "d_band_centre_of_the_bonded_atoms_when_clean_eV": -1.46, "largest_move_of_a_slab_atom_Å": 0.17, "wavenumbers_cm-1": "802i 158 226 260 305 411 451 456 463 476 522 560 579 592 701 760 769 859 1118 1129 1189 1241 1248 1309 1799 3050 3055", "structure_Å": "C1 0.00 0.00 1.34; C2 1.11 -0.52 2.08; H3 1.07 -1.44 2.68; C4 2.39 0.22 2.11; O5 3.52 -0.43 2.22; C6 2.39 1.70 2.10; H7 3.17 2.19 2.70; C8 1.38 2.40 1.38; H9 1.44 3.94 1.79; Ru(s) -1.41 -0.75 0.11; Ru(s) -0.04 1.64 0.16; Ru(s) 1.36 -0.78 -0.04; Ru(s) 4.04 -0.72 0.12; Ru(s) 2.75 1.63 -0.03; Ru(s) 1.35 4.01 0.12"}}, "run_times": ["a search for a fragment's poses with the learned potential PET-MAD (73 atoms): 375 s on 16 vCPUs (AMD EPYC).", "a search for a step's saddles with the learned potential PET-MAD (73 atoms): 419 s on 16 vCPUs (AMD EPYC).", "rev-vdW-DF2 search for a saddle and its ends in our DFT code, with the learned potential PET-MAD choosing the steps (73 atoms): 434 s on 16 vCPUs (AMD EPYC).", "rev-vdW-DF2 relaxation of a slab in our DFT code (64 atoms): 29 s on 16 vCPUs (AMD EPYC).", "rev-vdW-DF2 single point on a slab in our DFT code, with a search for lower electronic states, 3 runs (64 to 73 atoms): 16 to 310 s each on 16 vCPUs (AMD EPYC).", "r²SCAN+rVV10 single point on a slab in our DFT code, with a search for lower electronic states, 2 runs (64 to 73 atoms): 130 to 183 s each on 16 vCPUs (AMD EPYC).", "optB88-vdW single point on a slab in our DFT code, with a search for lower electronic states, 2 runs (64 to 73 atoms): 32 to 53 s each on 16 vCPUs (AMD EPYC).", "RPBE single point on a slab in our DFT code, with a search for lower electronic states, 2 runs (64 to 73 atoms): 24 to 42 s each on 16 vCPUs (AMD EPYC).", "searches for saddles and their ends with a learned potential, and not DFT (73 atoms): 16 s on one shared H100.", "rev-vdW-DF2 force constants of an adsorbate by finite differences in our DFT code, 2 runs (73 atoms): 320 to 488 s each on 16 vCPUs (AMD EPYC)."]}